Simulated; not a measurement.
{"formula": "Cu3Sn", "space_group": "Cmcm", "property": "phonon spectrum", "method": {"name": "harmonic phonons by finite displacements in r²SCAN", "program": "The DFT code for the forces and phonopy 4.13 for the interpolation, with our own scripts for the force constants and sums", "known_error": "In our tests on crystals that r²SCAN makes metals without moments, the entropy at 298 K was typically 2% from the measured one and at worst 13% too low (13 crystals), the highest optical frequency at Γ, without any longitudinal shift, typically 4% and at worst 14% (14), and the zone's boundary wasn't tested."}, "notes": ["The force constants are from frozen waves at 6 distinct wavevectors, on a superlattice that is at least 8 Å across. The softest waves were calculated again with more k-points.", "The electrons are smeared by 0.15 eV, which weakens any anomaly that comes from the Fermi surface.", "On a superlattice under 10 Å across the displacements may be off by 5% or more, since it has few of the long waves on which they rest.", "The sums over the modes are given whether or not the crystal survives to each temperature, and leave out anharmonicity, thermal expansion and the electrons' part.", "The k-points can move a metal's low modes far: in our tests a denser mesh raised one by half in one metal, and made a large imaginary one real in another.", "An instability that the Fermi surface causes between the calculated wavevectors could be missed, as could a weak one to a uniform strain.", "The Debye temperature is that of a Debye spectrum with the same mean frequency, and can lie far from the usual one, which rests on the sound waves.", "The dispersion's lines are in the reciprocal axes of the conventional cell, and run from Γ up to the wave that doubles the primitive cell. A point with * is interpolated, which is least sure for the lowest branches, and can make a real mode imaginary. On a superlattice under 10 Å across, a low mode with * can be off by half or more, as one was in our test of HfVGe. Only the lowest and the highest modes are listed, and … stands for the rest.", "Wavevectors q are in the reciprocal axes of the conventional cell. After ≡ comes the shortest equivalent one.", "The values leave out spin–orbit coupling.", "The remaining notes are on the crystal's structure and ground state.", "r²SCAN puts grey tin, the reference for Sn, about 0.1 eV per atom too far below white tin, the metal (against the real difference in Mehl et al., arXiv:2010.07168). So a metal's formation energy can be about 0.1 eV too high for each Sn atom, as our fit to measured intermetallics also finds, with a wide scatter. That changes its energy above the hull only where elemental Sn is a competing phase."], "structure": {"cell": {"a": 5.465, "b": 38.391, "c": 4.28}, "sites": [["Cu", "4c", 0, 0.0376, 0.25], ["Cu", "4c", 0, 0.1617, 0.25], ["Cu", "4c", 0, 0.2872, 0.25], ["Cu", "4c", 0, 0.4131, 0.25], ["Cu", "8g", 0.2373, 0.9805, 0.25], ["Cu", "8g", 0.2441, 0.6055, 0.25], ["Cu", "8g", 0.2463, 0.7307, 0.25], ["Cu", "8g", 0.2484, 0.8557, 0.25], ["Sn", "4c", 0, 0.5426, 0.25], ["Sn", "4c", 0, 0.6681, 0.25], ["Sn", "4c", 0, 0.793, 0.25], ["Sn", "4c", 0, 0.9171, 0.25]], "relaxed_in": "r²SCAN", "starting_structure": "a measured one from the Crystallography Open Database"}, "values": {"has_imaginary_modes": false, "highest_frequency_cm-1": 219, "optical_frequencies_at_gamma_cm-1": [32, 33, 40, 40, 50, 60, 61, 67, 71, 73, 78, 84, 85, 85, 85, 87, 91, 94, 95, 97, 99, 102, 102, 105, 105, 106, 106, 109, 111, 113, 113, 113, 114, 115, 117, 118, 119, 119, 120, 124, 124, 124, 128, 131, 132, 132, 133, 135, 138, 139, 142, 142, 142, 148, 151, 153, 153, 154, 154, 157, 157, 163, 164, 165, 166, 168, 169, 169, 171, 172, 173, 174, 175, 180, 180, 180, 180, 181, 181, 182, 182, 185, 187, 190, 191, 193, 196, 201, 201, 203, 214, 215, 219], "frequencies_at_zone_boundary_cm-1": {"q = (1, 0, 0) ≡ (0, 1, 0)": [17, 17, 21, 21, 35, 35, 45, 45, 56, 56, 69, 70, 80, 82, 83, 83, 84, 90, 91, 93, 95, 96, 101, 101, 101, 102, 103, 103, 108, 108, 110, 111, 111, 111, 114, 116, 116, 116, 116, 119, 119, 121, 121, 122, 125, 129, 132, 132, 133, 134, 135, 138, 139, 139, 146, 147, 147, 148, 154, 154, 155, 157, 157, 158, 159, 164, 165, 165, 167, 169, 171, 172, 172, 173, 174, 174, 175, 180, 181, 181, 181, 182, 182, 184, 187, 189, 190, 190, 192, 197, 197, 203, 209, 209, 218, 219], "q = (1/2, 1/2, 0)": [44, 55, 55, 57, 58, 59, 62, 67, 67, 70, 70, 72, 76, 78, 82, 82, 82, 85, 86, 88, 90, 90, 91, 92, 93, 96, 100, 105, 107, 112, 113, 114, 115, 115, 116, 118, 121, 122, 122, 122, 123, 124, 124, 126, 127, 128, 130, 133, 134, 135, 135, 140, 141, 142, 148, 148, 149, 151, 151, 153, 155, 156, 156, 160, 161, 161, 163, 163, 164, 165, 165, 167, 168, 168, 170, 170, 173, 174, 175, 176, 179, 179, 180, 180, 181, 181, 182, 184, 192, 192, 197, 197, 201, 203, 204, 205], "q = (1/2, 1/2, 1/2)": [52, 52, 53, 53, 60, 60, 65, 65, 77, 77, 79, 79, 83, 83, 87, 87, 90, 90, 92, 92, 96, 96, 100, 100, 102, 102, 106, 106, 109, 109, 111, 111, 111, 111, 112, 112, 113, 113, 114, 114, 121, 121, 123, 123, 125, 125, 127, 127, 128, 128, 130, 130, 135, 135, 136, 136, 141, 141, 141, 141, 148, 148, 153, 153, 169, 169, 171, 171, 172, 172, 174, 174, 174, 174, 177, 177, 182, 182, 185, 185, 187, 187, 190, 190, 192, 192, 193, 193, 195, 195, 198, 198, 200, 200, 201, 201], "q = (0, 0, 1/2)": [53, 53, 62, 62, 63, 63, 77, 77, 77, 77, 80, 80, 80, 80, 82, 82, 82, 82, 95, 95, 99, 99, 100, 100, 105, 105, 106, 106, 107, 107, 111, 111, 112, 112, 116, 116, 118, 118, 121, 121, 122, 122, 124, 124, 126, 126, 127, 127, 130, 130, 132, 132, 133, 133, 133, 133, 136, 136, 137, 137, 137, 137, 139, 139, 160, 160, 164, 164, 165, 165, 169, 169, 177, 177, 180, 180, 184, 184, 188, 188, 190, 190, 196, 196, 198, 198, 203, 203, 205, 205, 206, 206, 211, 211, 211, 211], "q = (1, 0, 1/2) ≡ (0, 1, 1/2)": [54, 54, 62, 62, 63, 63, 71, 71, 77, 77, 80, 80, 80, 80, 82, 82, 90, 90, 93, 93, 95, 95, 103, 103, 105, 105, 106, 106, 108, 108, 110, 110, 113, 113, 115, 115, 119, 119, 120, 120, 124, 124, 126, 126, 126, 126, 126, 126, 129, 129, 133, 133, 134, 134, 134, 134, 135, 135, 135, 135, 138, 138, 139, 139, 161, 161, 162, 162, 168, 168, 169, 169, 177, 177, 181, 181, 183, 183, 188, 188, 192, 192, 193, 193, 201, 201, 202, 202, 205, 205, 208, 208, 209, 209, 212, 212]}, "dispersion_cm-1": {"(ζ, 0, 0)": {"ζ = 0": [0, 0, 0, 32, 33, 40, 40, 50, 60, 61, 67, 71, 73, 78, 84, 85, 85, "…", 201, 203, 214, 215, 219], "ζ = 1/2*": [44, 55, 56, 57, 58, 59, 62, 66, 69, 69, 70, 74, 74, 80, 81, "…", 199, 200, 203, 203, 205], "ζ = 1": [17, 17, 21, 21, 35, 35, 45, 45, 56, 56, 69, 70, 80, 82, 83, "…", 203, 209, 209, 218, 219]}, "(0, ζ, 0)": {"ζ = 0": [0, 0, 0, 32, 33, 40, 40, 50, 60, 61, 67, 71, 73, 78, 84, 85, 85, "…", 201, 203, 214, 215, 219], "ζ = 1/2*": [9, 11, 18, 25, 31, 40, 49, 49, 49, 63, 67, 71, 78, 79, 83, 83, "…", 202, 205, 212, 217, 219], "ζ = 1": [17, 17, 21, 21, 35, 35, 45, 45, 56, 56, 69, 70, 80, 82, 83, "…", 203, 209, 209, 218, 219]}, "(0, 0, ζ)": {"ζ = 0": [0, 0, 0, 32, 33, 40, 40, 50, 60, 61, 67, 71, 73, 78, 84, 85, 85, "…", 201, 203, 214, 215, 219], "ζ = 1/4*": [37, 40, 45, 46, 52, 52, 57, 58, 63, 69, 71, 77, 80, 85, 86, "…", 203, 204, 204, 210, 210], "ζ = 1/2": [53, 53, 62, 62, 63, 63, 77, 77, 77, 77, 80, 80, 80, 80, 82, 82, 82, 82, 95, 95, 99, 99, 100, 100, 105, 105, 106, 106, 107, 107, "…", 203, 203, 205, 205, 206, 206, 211, 211, 211, 211]}}, "density_of_states": {"bin_width_cm-1": 20, "percent_of_modes": [0, 1, 5, 7, 11, 15, 17, 11, 11, 14, 6]}, "mean_frequency_cm-1": 132, "mean_frequency_by_element_cm-1": {"Cu": 134, "Sn": 127}, "debye_temperature_of_the_mean_frequency_K": 254, "widest_gap_cm-1": 0, "zero_point_energy_meV_per_atom": 24.6, "vibrational_free_energy_meV_per_atom": {"50 K": 24, "100 K": 19, "200 K": -4, "298 K": -38, "600 K": -188, "1000 K": -446}, "vibrational_entropy_J_per_K_mol_atoms": {"50 K": 4.5, "100 K": 14.3, "200 K": 28.9, "298 K": 38.3, "600 K": 55.4, "1000 K": 68.1}, "isochoric_heat_capacity_J_per_K_mol_atoms": {"50 K": 9.4, "100 K": 18.4, "200 K": 23.0, "298 K": 24.0, "600 K": 24.7, "1000 K": 24.9}, "isochoric_specific_heat_at_298_K_J_per_g_K": 0.311, "mean_on_site_force_constant_N_per_m": {"Cu": 74, "Sn": 130}, "rms_displacement_along_one_axis_at_298_K_Å": {"Cu": 0.104, "Sn": 0.085}, "rms_displacement_along_one_axis_at_0_K_Å": {"Cu": 0.048, "Sn": 0.037}, "rms_displacement_by_axis_at_298_K_Å": {"Cu": {"a": 0.107, "b": 0.112, "c": 0.091}, "Sn": {"a": 0.081, "b": 0.087, "c": 0.087}}}, "measured": ["The measured heat capacity is 25.21 J/(K·mol of atoms), at room temperature (quoted by Siewert et al., NIST's database for solder properties, 2002).", "A measured heat capacity is at constant pressure, and so tends to lie above one at constant volume. It also includes any share of the spins and of the conduction electrons.", "Measured on Cu3Sn (orthorhombic Cu3Ti type, Pmmn): heat capacity 25.2 J/(K·mol of atoms).", "Measured on Cu3Sn (orthorhombic Cu3Ti type, Pmmn): heat capacity 101 J/(mol K)."], "ground_state": {"method": "r²SCAN", "program": "dft", "energy_above_hull_meV_per_atom": 30, "magnetic_order": "none"}, "notes_on_the_results": {"notes": ["The zone's boundary is listed only where a wave doubles the cell. The softest mode there has 62% of its kinetic energy on Cu and 38% on Sn, and moves the atoms mostly along a.", "The spectrum has no gap wider than 6 cm⁻¹."]}, "run_times": {"this_property": ["r²SCAN single point, 151 runs: from 77 s (32 atoms, 200 k-points) to 14 min (64 atoms, 100 k-points) on 16 vCPUs (AMD EPYC), summing to 20 h.", "phonopy, phonon spectrum and thermal properties from given force constants (32 atoms): 4 s on 4 vCPUs (AMD EPYC).", "phonopy, phonon density of states from given force constants (32 atoms): 2 s on 4 vCPUs (AMD EPYC).", "phonopy, phonon dispersion from given force constants (32 atoms): 2 s on 4 vCPUs (AMD EPYC).", "Together these used 321 vCPU-hours."]}}